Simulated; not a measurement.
{"material": "amorphous C₅₃H₄₇ at 2.086 g/cm³", "family": "covalent amorphous films", "design": {"base": "C", "second": "H", "second_percent": 47, "third": null, "third_percent": 0, "fourth": null, "fourth_percent": 0, "packing": 90}, "nominal_atomic_percent": {"C": 53.0, "H": 47.0}, "method": "One cell of this glass, which learned potentials quenched from the melt and DFT then relaxed. One cell's values scatter about the glass's. Springs hindered gas molecules from forming while it was hot, and where there is Si they also hinder any O from bonding to C or H. The density is an input. So fast a quench leaves far more dangling bonds than a real film has, and the composition may really crystallise or unmix. VASP then calculated the cells in r²SCAN+rVV10 at one k-point, without spin. A cell counts as relaxed if no force is over 0.15 eV/Å. A learned potential proposes how the ions follow a strain or a field, and directions in which it slides are pinned. That can leave one cell's modulus a fifth too high. The moduli are Voigt's averages, an upper bound. Neighbours are counted within 0.4 Å of the sum of their covalent radii but not across four-membered rings, and their means are over the atoms other than hydrogen. The mean bond length averages each kind of bond's median, and leaves out bonds to hydrogen. The formation energy is from the elements' crystals and molecules, whose runs had their own cutoff and k-meshes, with no correction. The electrons' responses are plain r²SCAN's. The spectrum is of independent electrons on a finer mesh, with the empty bands raised by HSE06's shift. The index is at 633 nm, from ε∞ in a finite field, with that spectrum's dispersion. A defect's absorption can pull a cell's index below √ε∞.", "check_against_measurements": {"summary": "Against measurements on deposited films, at their measured densities, this method's mean error, and its root-mean-square error in a change, were: Young's modulus 15% high and 31% (9 cases, and 4 with no value); index 31% high and 76% (10 cases, and 7 with no value); dielectric constant κ 4% low and 23% (13 cases, and 1 with no value). Over amorphous materials of all sorts, they were 1% high and 2% for 50 bond lengths, and 1% high and 13% for 53 coordination numbers. The index did no better than predicting no change. No formation energy or thermal conductivity was compared.", "properties": {"Young's modulus": {"bar": "missed, with an error in a change of 31%, against a bar of 22% and 143% for predicting no change", "least_change_taken_as_resolved": "37%"}, "dielectric constant κ": {"bar": "missed, with an error in a change of 23%, against a bar of 15% and 40% for predicting no change", "least_change_taken_as_resolved": "27%"}, "mean bond length": {"bar": "missed, with an error in a change of 2.7% among films, against a bar of 2% and 22% for predicting no change", "least_change_taken_as_resolved": "4%"}, "mean coordination number": {"bar": "missed, with an error in a change of 13% (15% among films), against a bar of 10% and 69% for predicting no change", "least_change_taken_as_resolved": "17%"}}, "failed": {"refractive index": "an error in a change of 76%, against a bar of 3.5% and 18% for predicting no change"}}, "atoms_in_the_cell": {"C": 79, "H": 70}, "density_g_per_cm3": 2.086, "youngs_modulus_gpa": 219.805, "mean_coordination": 3.646, "mean_bond_length_angstrom": 1.5, "formation_energy_ev_per_atom": 0.155, "pressure_gpa": 16.723, "bulk_modulus_gpa": 169.344, "shear_modulus_gpa": 85.616, "hse06_gap_between_levels_at_gamma_ev": 0.478, "failures": ["It gave no response to a field. Its gap in r²SCAN is under 0.25 eV, which is too narrow for a finite field."], "structure_from_the_learned_potential": {"cubic_cell_side_angstrom": 9.327, "positions_angstrom": {"C": [[5.554, 8.523, 6.928], [3.517, 2.708, 8.211], [3.82, 6.73, 1.276], [1.519, 0.017, 4.103], [6.129, 0.951, 9.321], [2.342, 3.315, 2.467], [6.179, 8.399, 1.46], [7.243, 0.733, 4.1], [0.845, 2.272, 9.026], [0.944, 9.146, 8.456], [6.043, 5.652, 4.758], [3.371, 7.402, 7.116], [0.451, 2.308, 1.21], [1.269, 3.616, 8.538], [2.756, 8.605, 7.004], [0.468, 7.717, 6.419], [4.952, 2.777, 4.65], [4.699, 1.805, 3.536], [1.696, 6.031, 1.052], [8.958, 6.166, 4.792], [5.681, 1.494, 7.891], [9.073, 6.843, 7.364], [5.104, 1.09, 1.158], [6.28, 4.963, 2.504], [2.436, 2.591, 4.977], [6.499, 8.78, 0.053], [9.03, 5.059, 5.755], [5.546, 4.013, 8.252], [7.048, 1.576, 2.837], [0.705, 1.01, 1.977], [9.213, 5.398, 7.03], [3.253, 6.651, 2.636], [2.528, 5.549, 5.726], [8.751, 7.04, 2.53], [0.95, 8.148, 4.013], [3.726, 3.418, 5.271], [7.638, 4.133, 0.717], [1.846, 0.949, 2.989], [3.548, 0.43, 7.287], [1.832, 6.363, 2.487], [8.099, 2.699, 5.479], [8.775, 0.02, 8.654], [5.285, 4.618, 0.275], [2.602, 3.872, 8.429], [8.229, 6.229, 3.64], [1.022, 3.557, 1.823], [6.986, 8.257, 6.62], [4.761, 7.403, 7.21], [0.055, 4.535, 8.254], [3.175, 5.279, 8.38], [7.804, 8.207, 8.876], [4.581, 5.705, 4.548], [1.95, 2.359, 3.561], [8.366, 1.323, 4.911], [4.951, 0.418, 7.172], [9.26, 3.652, 5.245], [4.659, 5.221, 8.375], [0.831, 7.5, 2.704], [3.674, 4.883, 5.127], [4.827, 9.005, 1.63], [3.786, 8.234, 0.885], [1.199, 2.952, 5.824], [2.841, 6.008, 0.38], [5.394, 6.295, 7.758], [0.413, 7.38, 5.118], [2.66, 6.105, 7.179], [6.896, 4.571, 7.771], [1.283, 8.805, 7.016], [4.005, 6.881, 3.854], [7.626, 7.283, 7.629], [5.64, 1.888, 2.365], [6.727, 6.093, 7.784], [1.753, 1.106, 8.798], [4.132, 8.101, 4.356], [6.508, 5.074, 1.015], [7.995, 3.947, 8.591], [2.913, 1.449, 7.967], [6.775, 5.973, 3.499], [4.894, 2.751, 8.058]], "H": [[7.075, 7.865, 5.608], [6.796, 6.073, 0.699], [6.728, 4.033, 2.834], [2.759, 0.645, 2.477], [1.711, 0.412, 5.072], [6.269, 6.385, 5.518], [8.217, 7.582, 0.333], [5.21, 4.856, 2.683], [0.007, 3.781, 4.171], [0.348, 3.996, 2.556], [1.061, 8.192, 1.916], [6.386, 6.957, 3.226], [7.951, 2.888, 8.357], [7.6, 1.131, 2.022], [4.838, 6.406, 1.204], [7.019, 4.291, 6.733], [0.095, 5.31, 8.995], [1.512, 5.562, 3.164], [0.709, 5.898, 0.684], [3.819, 3.255, 6.339], [9.29, 2.066, 8.449], [8.711, 2.398, 1.221], [9.217, 1.394, 4.256], [1.658, 6.326, 7.469], [3.504, 8.89, 4.009], [4.571, 9.023, 2.667], [6.61, 1.724, 7.37], [8.416, 0.643, 7.835], [6.347, 0.669, 4.706], [1.664, 4.938, 5.665], [2.83, 4.205, 2.857], [0.228, 6.962, 8.329], [5.621, 2.912, 2.024], [8.686, 0.632, 5.68], [5.588, 3.548, 4.265], [2.32, 6.45, 5.169], [4.546, 4.092, 0.865], [7.53, 9.183, 6.608], [6.853, 8.831, 2.175], [0.786, 0.21, 1.268], [7.202, 3.116, 5.049], [8.629, 0.62, 0.21], [3.016, 2.877, 1.727], [7.305, 3.19, 1.125], [8.48, 4.449, 1.31], [2.793, 8.608, 1.109], [1.306, 8.336, 9.095], [1.133, 4.274, 1.04], [2.269, 0.931, 0.418], [6.346, 4.713, 5.189], [6.208, 7.336, 1.58], [3.732, 1.948, 3.138], [7.577, 2.514, 3.021], [3.894, 8.325, 9.138], [7.937, 2.623, 6.549], [7.511, 9.03, 3.863], [8.609, 6.47, 1.612], [4.195, 1.589, 0.828], [8.152, 7.929, 2.394], [1.078, 0.416, 6.502], [4.723, 0.819, 3.96], [0.834, 2.039, 6.287], [2.778, 1.64, 5.382], [6.983, 1.573, 0.244], [0.896, 2.565, 3.668], [5.719, 8.273, 8.844], [5.501, 2.284, 5.448], [9.14, 0.772, 2.533], [1.551, 3.52, 6.653], [4.808, 8.318, 5.156]]}}, "structure_relaxed_by_dft": {"cubic_cell_side_angstrom": 9.327, "positions_angstrom": {"C": [[5.532, 8.51, 6.902], [3.515, 2.686, 8.251], [3.859, 6.712, 1.284], [1.544, 0.03, 4.117], [6.118, 0.946, 9.31], [2.323, 3.331, 2.443], [6.186, 8.417, 1.479], [7.254, 0.736, 4.095], [0.834, 2.253, 9.024], [0.94, 9.131, 8.47], [6.082, 5.631, 4.763], [3.348, 7.39, 7.093], [0.429, 2.305, 1.206], [1.268, 3.591, 8.549], [2.735, 8.609, 6.959], [0.464, 7.709, 6.42], [4.976, 2.785, 4.652], [4.707, 1.817, 3.533], [1.722, 6.051, 1.063], [8.965, 6.168, 4.792], [5.673, 1.484, 7.868], [9.071, 6.835, 7.369], [5.102, 1.091, 1.156], [6.275, 4.971, 2.493], [2.459, 2.616, 4.98], [6.496, 8.771, 0.058], [9.029, 5.057, 5.762], [5.547, 4.002, 8.24], [7.055, 1.608, 2.849], [0.701, 1.022, 1.989], [9.218, 5.389, 7.04], [3.297, 6.626, 2.662], [2.523, 5.556, 5.68], [8.764, 7.069, 2.531], [0.962, 8.162, 4.025], [3.757, 3.435, 5.285], [7.623, 4.125, 0.719], [1.849, 0.965, 2.998], [3.532, 0.412, 7.291], [1.846, 6.384, 2.505], [8.11, 2.688, 5.507], [8.771, 9.324, 8.684], [5.287, 4.616, 0.263], [2.603, 3.848, 8.459], [8.241, 6.254, 3.646], [0.985, 3.57, 1.821], [6.983, 8.261, 6.614], [4.732, 7.376, 7.173], [0.052, 4.524, 8.268], [3.173, 5.262, 8.364], [7.799, 8.181, 8.879], [4.619, 5.742, 4.585], [1.953, 2.381, 3.563], [8.376, 1.317, 4.916], [4.935, 0.398, 7.158], [9.262, 3.647, 5.254], [4.659, 5.203, 8.352], [0.846, 7.528, 2.711], [3.695, 4.898, 5.115], [4.825, 9.009, 1.629], [3.796, 8.212, 0.885], [1.209, 2.956, 5.826], [2.864, 5.991, 0.384], [5.384, 6.277, 7.726], [0.434, 7.377, 5.117], [2.644, 6.082, 7.156], [6.896, 4.55, 7.767], [1.26, 8.81, 7.02], [4.047, 6.931, 3.901], [7.622, 7.284, 7.613], [5.644, 1.895, 2.361], [6.718, 6.079, 7.763], [1.747, 1.086, 8.817], [4.092, 8.164, 4.375], [6.505, 5.085, 1.004], [7.991, 3.93, 8.593], [2.91, 1.427, 7.995], [6.796, 5.96, 3.495], [4.886, 2.743, 8.039]], "H": [[7.077, 7.908, 5.584], [6.788, 6.084, 0.678], [6.706, 4.03, 2.822], [2.769, 0.685, 2.478], [1.788, 0.405, 5.085], [6.346, 6.355, 5.524], [8.207, 7.537, 0.327], [5.201, 4.891, 2.679], [9.315, 3.765, 4.173], [0.31, 3.986, 2.572], [1.096, 8.221, 1.931], [6.404, 6.954, 3.252], [7.947, 2.868, 8.366], [7.623, 1.194, 2.026], [4.881, 6.398, 1.193], [7.032, 4.265, 6.733], [0.099, 5.286, 9.024], [1.489, 5.569, 3.15], [0.732, 5.97, 0.68], [3.848, 3.262, 6.352], [9.28, 2.035, 8.45], [8.686, 2.386, 1.207], [9.226, 1.395, 4.26], [1.631, 6.277, 7.437], [3.484, 8.919, 3.932], [4.547, 9.022, 2.66], [6.603, 1.712, 7.346], [8.394, 0.633, 7.879], [6.348, 0.645, 4.692], [1.65, 4.953, 5.602], [2.822, 4.232, 2.801], [0.223, 6.96, 8.337], [5.618, 2.919, 2.012], [8.693, 0.608, 5.673], [5.604, 3.556, 4.252], [2.332, 6.465, 5.129], [4.554, 4.084, 0.859], [7.509, 9.201, 6.632], [6.853, 8.876, 2.186], [0.796, 0.222, 1.28], [7.199, 3.1, 5.096], [8.625, 0.583, 0.255], [2.99, 2.874, 1.704], [7.259, 3.191, 1.123], [8.465, 4.431, 1.321], [2.794, 8.571, 1.114], [1.307, 8.313, 9.099], [1.059, 4.307, 1.048], [2.246, 0.902, 0.445], [6.378, 4.685, 5.193], [6.231, 7.358, 1.63], [3.741, 1.987, 3.136], [7.555, 2.561, 3.065], [3.9, 8.286, 9.132], [7.967, 2.593, 6.581], [7.531, 9.037, 3.839], [8.628, 6.455, 1.637], [4.197, 1.602, 0.827], [8.167, 7.956, 2.354], [1.023, 0.412, 6.502], [4.705, 0.823, 3.947], [0.865, 2.017, 6.255], [2.799, 1.657, 5.373], [6.983, 1.568, 0.216], [0.901, 2.577, 3.68], [5.717, 8.245, 8.862], [5.54, 2.29, 5.442], [9.143, 0.76, 2.555], [1.533, 3.519, 6.672], [4.694, 8.463, 5.213]]}}, "run_times": ["melt and quenches on learned NEPs in LAMMPS, and an anneal on PET-MAD-S 1.6, 6 runs (149 atoms): 14,319 to 14,519 s each on 4 vCPUs (AMD EPYC).", "r²SCAN+rVV10 relaxation in VASP, 5 runs (149 atoms): 375 to 1,608 s each on 16 vCPUs (AMD EPYC).", "r²SCAN response to a field in VASP, with no result, 3 runs: 48 to 100 s each on 16 vCPUs (AMD EPYC).", "r²SCAN+rVV10 elastic constants in VASP, 5 runs (149 atoms): 660 to 1,275 s each on 16 vCPUs (AMD EPYC, Intel Xeon).", "HSE06 levels in VASP, 4 runs (149 atoms): 87 to 501 s each on 16 vCPUs (AMD EPYC, Intel Xeon).", "r²SCAN optical spectrum in VASP, 4 runs (149 atoms): 409 to 1,184 s each on 16 vCPUs (AMD EPYC, Intel Xeon).", "r²SCAN response to a field in VASP (149 atoms): 878 s on 16 vCPUs (AMD EPYC).", "r²SCAN+rVV10 force constants in VASP (149 atoms): 591 s on 16 vCPUs (AMD EPYC)."]}